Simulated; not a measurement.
{"formula": "MgW0.75Mo0.25O4", "space_group": "P2/c", "property": "random alloy", "of": {"alloy": "MgW1-xMoxO4", "x": 0.25}, "method": {"name": "r²SCAN on a special quasirandom cell of 120 atoms, at 0 K and without the entropy of mixing; the gap is HSE06's without spin–orbit coupling, self-consistent on one k-point, plus what a dense mesh adds in the end members, and with degenerate band edges averaged", "program": "The DFT code, and icet 4.0 for the arrangement", "known_error": "In our tests on 35 oxides of early transition metals to which it gave over 4 eV, HSE06's gap was always wider than the measured one, mostly an edge of absorption, by 1.0 eV on average; in 15 alloys, mostly of tetrahedral semiconductors, its bowing was 0.2 eV off on average."}, "notes": ["A point with no name holds a band edge of an end member, and in the alloy may lie on a valley's slope.", "In our tests two codes' mixing energies differed by up to 1.3 meV per atom, which here would be 0.04 eV in the interaction parameter.", "The formation energy is relative to hcp Mg, bcc Mo, bcc W and O₂ molecules.", "Coordinates of k are in the reciprocal axes of the conventional cell."], "caution": "Some of these results are doubtful; see the notes after them.", "values": {"band_gap_eV": 4.35, "band_gap_with_spin_orbit_eV": 4.34, "gap_type": null, "valence_top_at": "near k = (0.31, 0, −0.3)", "conduction_bottom_at": "zone-boundary point k = (0, 0.5, 0)", "least_direct_gap_eV": 4.39, "gaps_to_the_conduction_edge_at_other_points_eV": {"near k = (0, 0.34, 0)": 4.49, "Γ": 4.61, "near k = (0.26, 0.36, −0.25)": 4.64, "near k = (0.4, 0.29, 0.11)": 4.66, "near k = (0.5, 0.44, 0)": 4.67}, "bowing_at_this_x_eV": 1.61, "end_members_gaps_in_this_structure_eV": {"MgWO4": 4.87, "MgMoO4": 3.95}, "mixing_energy_meV_per_atom": -0.1, "interaction_parameter_eV_per_shared_site": -0.002, "formation_energy_eV_per_atom": -2.612, "density_g_per_cm3": 6.34, "volume_Å3_per_atom": 10.92, "volume_above_vegards_law_percent": 0.0}, "structure": {"cell": {"a": 4.686, "b": 5.69, "c": 4.914, "beta": 90.38}, "sites": [["Mg", "2e", 0, 0.1728, 0.25], [{"W": 0.75, "Mo": 0.25}, "2f", 0.5, 0.6843, 0.25], ["O", "4g", 0.2432, 0.1226, 0.5991], ["O", "4g", 0.2839, 0.3927, 0.0624]], "relaxed_in": "r²SCAN", "starting_structure": "one between the relaxed MgWO4 and MgMoO4, both begun in the structure of MgWO4, which is a measured one from the Crystallography Open Database"}, "ground_state": {"method": "r²SCAN", "program": "dft", "energy_above_hull_meV_per_atom": 0}, "notes_on_the_results": {"notes": ["The direct and indirect gaps are too close to tell which is the smaller.", "The structure is the supercell's average, in MgWO4's symmetry, and the atoms lie up to 0.04 Å from its sites. A learned potential took the relaxation's first steps, and DFT finished it."]}, "run_times": {"this_property": ["r²SCAN single point, 3 runs (12 atoms): from 8 s (300 k-points) to 19 s (72 k-points, spin-polarised) on 4 vCPUs, summing to 39 s.", "r²SCAN relaxation (12 atoms, 72 k-points, 7 steps): 10 s on 4 vCPUs (Intel Xeon 6975P-C).", "r²SCAN single point with band energies, 3 runs (12 atoms, 72 k-points): from 5 s (bands at 30 k-points) to 30 s (bands at 163 k-points) on 4 vCPUs, summing to 40 s.", "r²SCAN+SOC single point with band energies (12 atoms, 48 k-points, bands at 14 k-points): 18 s on 4 vCPUs (Intel Xeon Platinum 8488C).", "The learned potential PET-MAD, first guess at the structure, which DFT may not use (12 atoms): 16 s on 4 vCPUs (AMD EPYC).", "r²SCAN single point, 4 runs (12 atoms): from 7 s (80 k-points) to 16 s (300 k-points) on 4 vCPUs, summing to 48 s.", "r²SCAN relaxation (12 atoms, 72 k-points, 6 steps): 18 s on 4 vCPUs (Intel Xeon).", "r²SCAN relaxation (120 atoms, 2×2×2 k-mesh, 6 steps): 72 s on 16 vCPUs (Intel Xeon).", "r²SCAN single point with band energies, 2 runs: 9 s (12 atoms, 72 k-points, bands at 139 k-points) and 71 s (120 atoms, 1 k-point, bands at 10 k-points) on 16 vCPUs (Intel Xeon).", "r²SCAN single point with band energies, 4 runs (12 atoms): from 6 s (10 k-points, bands at 8 k-points) to 10 s (72 k-points, bands at 20 k-points) on 4 vCPUs (Intel Xeon), summing to 31 s.", "The learned potential PET-MAD, relaxations of the shaken end members, with the choice of their supercell (120 atoms): 64 s on 4 vCPUs (AMD EPYC).", "HSE06 single point with band energies, 4 runs (12 atoms, bands at 8 k-points): from 11 s (48 k-points) to 20 s (72 k-points) on 16 vCPUs (Intel Xeon), summing to 62 s.", "icet and the learned potential PET-MAD, search for a special quasirandom structure, and its relaxation to start DFT from (120 atoms): 62 s on 4 vCPUs (AMD EPYC).", "r²SCAN+SOC single point with band energies, 2 runs (12 atoms, 10 k-points, bands at 8 k-points): 12 to 13 s each on 4 vCPUs (Intel Xeon).", "HSE06 single point with unfolded bands (120 atoms, 1 k-point, bands at 8 k-points): 42 min on 16 vCPUs (Intel Xeon).", "Together these used 13 vCPU-hours.", "Of these, the runs added for a random alloy's supercell (methods run: r²SCAN, a learned potential, HSE06, r²SCAN+SOC) used 13 vCPU-hours.", "A calculation may also rest on runs that weren't added for it.", "Its runs, timed or not, include those on its pure end members."]}}